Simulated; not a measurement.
{"property": "core-level binding energies and their shifts (XPS)", "surface": "bare cubic TaN(100), distorted", "species": "acetone (acetone), adsorbed whole. Its O is bonded to 1 Ta of the surface; 1 of its C is bonded to 1 Ta of the surface.", "series": ["Core levels after adsorption of acetone on the bare (100) faces of cubic nitrides and carbides, changing the compound"], "slab": "The slab was cut from the bulk crystal, with 3 atomic layers. The lowest is held at the bulk's places. The best arrangements from annealing with the learned potential PET-MAD-S were at most 0.01 eV lower in DFT. Here its cell has 48 Ta, 48 N, 3 C, O and 6 H in all, on 1.54 nm², which makes 0.65 of the added species per nm². Real cubic TaN has vacancies. This perfect, thin slab distorts, which lifts one top N in four and lowers the energy by about 0.17 eV for each top Ta. That pattern is this cell's, not a measured one, and an adsorbate can change it. The clean face is metastable, as a rearranged form of a slab of 64 atoms lies about 0.9 eV lower in r²SCAN+rVV10.", "definition": "A binding energy is the energy that takes one electron out of that atom's core shell, with the other electrons relaxed and the nuclei held, as in the main line of an X-ray photoelectron spectrum (XPS). It counts from the Fermi level. For a shift from a gas, the clean face's work function is added. A shift is this line less the other, so that a positive one is a higher binding energy. Its initial-state part is the change in the depth of the shell's Kohn–Sham level without a hole, and its final-state part is the rest, which is negative where the hole is better screened. Satellites, multiplets and vibrations are left out.", "method": "Plane-wave PAW DFT in VASP 6.6.1, in r²SCAN, RPBE and PBEsol, all on that one structure, with a cutoff of 450 eV, real-space projectors, Gaussian smearing of 0.15 eV, a Γ-centred 3×3 mesh, and the Coulomb kernel cut off across the vacuum. The PAW files are Ta_pv, N_GW, C, O and H. Each energy is the difference of two self-consistent total energies, with and without the hole (ΔSCF). The hole is spherical and has no spin, and the rest of the core is frozen. The runs have no spin. The electron goes to the Fermi level. Our own classical correction, for a charge and its mirror image with the calculated dipole, takes out the repulsion of the hole's periodic images. Charges are Bader's, from critic2, and count the hole's own. They're only a rough guide to a shift, since a hole makes its atom's basin swell, and the border between two atoms of one element moves easily. So a species' gain of Bader electrons overstates what the hole draws from the slab, most of all where its atom is bonded to the surface. A bond here is a distance within about 0.4 Å of the sum of two covalent radii.", "scale": "The calculation gives only differences, so each functional is made to match one measured line of each element, which no shift depends on: O 1s at 539.9 eV in H2O gas (as given by Ozaki et al., 2016); C 1s at 290.84 eV in CH4 gas (as given by Wang and Chong, 2025); Ta 4f7/2 at 21.6 eV from the Fermi level in tantalum (as given by the X-Ray Data Booklet); N 1s at 405.52 eV in NH3 gas (as given by Jana and Herbert, 2023).", "known_errors": "Our lab check was on faces of metals, clean and with atoms or small molecules. r²SCAN missed 19 measured shifts of the substrate's own top atoms by 0.07 eV on average, or 20% of their mean size (RPBE by 0.06 eV and PBEsol by 0.06 eV), and by 0.1 at most, and had the right sign in 15 of the 15 of 0.2 eV or more. It missed 34 binding energies by 0.20 eV on average, or 0.05% (RPBE by 0.26 eV and PBEsol by 0.27 eV), and by 0.7 at most. In a change of those from one species or surface to another it missed by 0.29 eV, or 23% of the changes' mean size. That met our own marks. It had no case like this one, with such a species on this sort of substrate, so these values' errors may be larger. The scale of Ta is set in a metallic crystal, and carries over to other materials less well. On such scales r²SCAN's binding energies of gases were off from measurements by -0.1 to +0.1 eV for Sn, -1.2 to -0.3 eV for Ti, -1.1 to -0.3 eV for Cr, +0.3 to +0.4 eV for Fe and +0.2 to +0.9 eV for Co (at most 0.3%), and no other element was tested. A distance between such a line and another element's has that error too, and shifts between like compounds should be surer. On the molecules by which we chose the PAW files, r²SCAN's shifts differed on average from those of all-electron PySCF, whose whole core relaxes, by 0.03 eV for O (2%; 8 molecules; 0.05 eV in the final-state part alone), 0.05 eV for C (1%; 10 molecules; 0.03 eV in the final-state part alone), 0.19 eV for Ta (6%; 3 molecules; 0.07 eV in the final-state part alone) and 0.04 eV for N (1%; 8 molecules; 0.02 eV in the final-state part alone). In tests on Al, Cu or Ru, a line moved by 0.02 eV on average and 0.07 at most with the holes twice as far apart, at the same coverage (6 holes, in PBEsol); by 0.01 eV on average and 0.02 at most with a finer k-mesh (6 holes, in PBEsol); by 0.04 eV on average and 0.14 at most with a cutoff of 600 eV and exact projectors (6 holes, in r²SCAN). At the top of a tall species the holes' distance moved one by 0.11 eV. No thicker slab of a metal was tested. No shift of a surface species from a free molecule was checked against measurements, and such a one also has the error of the face's vacuum level. The lines are for this coverage, and include the field of the species in the other cells. In three PBEsol tests outside metals, a quarter of the coverage moved a line by 0.14 to 0.37 eV, or 14 to 27% of the species' change to the vacuum level. A line also depends on its structure: bonds 0.02 Å shorter moved one molecule's Hf 4f by 0.22 eV.", "substrate": {"about": "Its own lines are of a hole in a supercell of 128 atoms of the bulk crystal, at the slab's calculated lattice. The scales' crystals have lattices of their own, so even a pure metal's line can differ a little from the one that sets its scale.", "doubt": "Ta's levels in the clean slab's middle lie 0.8 eV higher than the bulk's, from the Fermi level in r²SCAN. So the slab is probably too thin, or too distorted, and its lines and shifts may be off by as much.", "binding_energy_eV": {"Ta 4f7/2": {"r²SCAN": 24.02, "RPBE": 23.92, "PBEsol": 23.89}, "N 1s": {"r²SCAN": 398.42, "RPBE": 398.45, "PBEsol": 398.64}}, "clean_face's_work_function_eV": {"r²SCAN": 3.28, "RPBE": 3.18, "PBEsol": 3.49}, "work_function_with_the_species_in_r²SCAN_eV": 3.49}, "lines": [{"line": "O 1s", "atom": "O1", "which_is": "O in acetone, bonded to C, and to Ta of the surface", "atoms_like_it_with_itself": 1, "bond_lengths_ang": {"C": [1.49], "surface Ta": [1.91]}, "height_over_the_clean_face's_outermost_heavy_atom_ang": 1.4, "binding_energy_eV": {"r²SCAN": 530.66, "RPBE": 530.66, "PBEsol": 530.77}, "shifts": [{"from": "free acetone's O bonded to C", "eV": {"r²SCAN": -3.84, "RPBE": -3.91, "PBEsol": -3.63}, "initial-state_part_in_r²SCAN_eV": -0.21, "final-state_part_in_r²SCAN_eV": -3.63}], "in_r²SCAN": {"bader_charge_without_and_with_the_hole_e": [-1.07, -0.69], "species'_gain_of_bader_electrons_with_the_hole": 0.57, "correction_for_the_hole's_images_already_included_eV": -0.01}}, {"line": "C 1s", "atom": "C2", "which_is": "C in acetone, bonded to O and 2 C, and to Ta of the surface", "atoms_like_it_with_itself": 1, "bond_lengths_ang": {"O": [1.49], "C": [1.52, 1.52], "surface Ta": [2.29]}, "height_over_the_clean_face's_outermost_heavy_atom_ang": 1.6, "binding_energy_eV": {"r²SCAN": 285.01, "RPBE": 285.01, "PBEsol": 285.11}, "shifts": [{"from": "free acetone's C bonded to O and 2 C", "eV": {"r²SCAN": -5.41, "RPBE": -5.31, "PBEsol": -5.1}, "initial-state_part_in_r²SCAN_eV": -1.92, "final-state_part_in_r²SCAN_eV": -3.49}], "in_r²SCAN": {"bader_charge_without_and_with_the_hole_e": [0.12, -0.63], "species'_gain_of_bader_electrons_with_the_hole": 0.58, "correction_for_the_hole's_images_already_included_eV": -0.02}}, {"line": "C 1s", "atom": "C3", "which_is": "C in acetone, bonded to 3 H and C", "atoms_like_it_with_itself": 2, "bond_lengths_ang": {"H": [1.09, 1.09, 1.1], "C": [1.52]}, "height_over_the_clean_face's_outermost_heavy_atom_ang": 2.5, "binding_energy_eV": {"r²SCAN": 284.77, "RPBE": 284.75, "PBEsol": 284.65}, "shifts": [{"from": "free acetone's C bonded to 3 H and C", "eV": {"r²SCAN": -3.08, "RPBE": -3.13, "PBEsol": -3.0}, "initial-state_part_in_r²SCAN_eV": -0.77, "final-state_part_in_r²SCAN_eV": -2.31}], "in_r²SCAN": {"bader_charge_without_and_with_the_hole_e": [-0.07, -1.12], "species'_gain_of_bader_electrons_with_the_hole": 0.43, "range_of_the_like_atoms'_initial-state_shifts_from_this_one_eV": [0.0, 0.08], "correction_for_the_hole's_images_already_included_eV": -0.05}}, {"line": "Ta 4f7/2", "atom": "Ta4", "which_is": "surface Ta bonded to 5 N, and to O of the species", "atoms_like_it_with_itself": 1, "bond_lengths_ang": {"N": [2.21, 2.21, 2.25, 2.32, 2.39], "species O": [1.91]}, "height_over_the_clean_face's_outermost_heavy_atom_ang": -0.4, "binding_energy_eV": {"r²SCAN": 24.22, "RPBE": 24.03, "PBEsol": 23.98}, "shifts": [{"from": "the substrate's own line", "eV": {"r²SCAN": 0.2, "RPBE": 0.11, "PBEsol": 0.09}, "initial-state_part_in_r²SCAN_eV": 0.02, "final-state_part_in_r²SCAN_eV": 0.18}], "in_r²SCAN": {"bader_charge_without_and_with_the_hole_e": [2.16, 1.7], "correction_for_the_hole's_images_already_included_eV": 0.0}}, {"line": "Ta 4f7/2", "atom": "Ta5", "which_is": "surface Ta bonded to 5 N, and to C of the species", "atoms_like_it_with_itself": 1, "bond_lengths_ang": {"N": [2.18, 2.21, 2.24, 2.36, 2.36], "species C": [2.29]}, "height_over_the_clean_face's_outermost_heavy_atom_ang": -0.5, "binding_energy_eV": {"r²SCAN": 23.57, "RPBE": 23.42, "PBEsol": 23.37}, "shifts": [{"from": "the substrate's own line", "eV": {"r²SCAN": -0.45, "RPBE": -0.5, "PBEsol": -0.52}, "initial-state_part_in_r²SCAN_eV": -0.56, "final-state_part_in_r²SCAN_eV": 0.11}], "in_r²SCAN": {"bader_charge_without_and_with_the_hole_e": [1.89, 1.37], "correction_for_the_hole's_images_already_included_eV": 0.0}}], "agreement_of_the_functionals": {"shifts_whose_sign_they_agree_on": 4, "shifts_whose_sign_they_disagree_on": 0, "other_shifts_within_0.1_eV_of_zero_in_one_or_more": 1, "their_mean_span": "0.18 eV, or 7% of the shifts' mean size"}, "clean_face's_top_atoms'_binding_energies_in_r²SCAN_eV": ["Ta bonded to 5 N, 0.7 Å deep: 23.85"], "structure": {"about": "In Å, with z along the outward normal. The atoms with lines are numbered, and the rest of the species and the slab's nearest atoms follow.", "cell_ang": [[12.409, 0.0, 0.0], [0.0, 12.409, 0.0], [0.0, 0.0, 19.0]], "atoms": ["O1 0.00 0.00 0.00", "C2 -0.01 1.48 0.17", "C3 -1.19 1.81 1.06", "Ta4 -0.15 -0.52 -1.83", "Ta5 -0.15 2.31 -1.96", "C 1.28 1.83 0.89", "H -1.09 1.31 2.04", "H -1.24 2.89 1.23", "H -2.13 1.48 0.62", "H 1.35 2.91 1.04", "H 2.17 1.51 0.33", "H 1.33 1.34 1.87", "N -1.82 0.92 -1.86", "N -1.60 -2.19 -1.78", "N 1.56 0.92 -2.11", "N -1.59 4.01 -1.78", "N 1.48 -2.18 -1.97", "N -0.10 2.65 -4.29", "N 1.48 4.02 -1.98", "N -0.09 -0.79 -4.20", "Ta -1.45 0.92 -4.08", "Ta 3.14 2.59 -2.12", "Ta -3.13 -0.70 -2.16", "Ta 1.30 0.93 -4.24", "Ta -3.17 2.55 -2.17", "Ta -1.78 4.02 -4.12", "Ta -1.78 -2.17 -4.12", "N 4.56 0.93 -1.83", "Ta 3.13 -0.74 -2.13", "Ta 1.60 4.01 -4.21", "Ta -0.22 -3.85 -2.10", "Ta 1.58 -2.16 -4.22", "Ta -0.22 5.68 -2.10"]}, "run_times": ["the ground state of a slab in VASP, in PBEsol and then RPBE and then r²SCAN (106 atoms): 1,830 s on 16 vCPUs (AMD EPYC).", "a core hole of a slab in VASP, in PBEsol and then RPBE and then r²SCAN, 5 runs (106 atoms): 1,680 to 3,007 s each on 16 vCPUs (AMD EPYC, Intel Xeon)."]}